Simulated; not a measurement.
{"formula": "PtSc7Br12", "space_group": "R-3", "property": "electric field gradients and quadrupole couplings", "method": {"name": "r²SCAN+rVV10", "program": "dft", "known_error": "In our tests on 74 crystals, none a known magnet or with a U, 83 quadrupole couplings lay typically 10% from the measured ones, but small ones can be far off, and in four salts with nearly degenerate d orbitals Fe's Mössbauer splittings were mostly 1.6 to 3 times too large."}, "notes": ["The gradients are for atoms at rest. Vzz is the tensor's principal value of largest size. A coupling is the size of eQVzz/h, for the isotope's tabulated quadrupole moment Q (Stone, IAEA, INDC(NDS)-0833, 2021). A site's number counts its element's sites in the structure's order.", "Spin–orbit coupling is left out, which can move the gradients at and beside Pt. In our tests it moved some heavy elements' by next to nothing, and Bi's in Bi₂Se₃ by over half.", "The gradients are those of the magnetic state, whose order, uneven filling of the orbitals or slight distortion can give a site a gradient or an asymmetry that the structure's symmetry forbids. Where it makes a site's atoms differ, the largest is given. An NQR line leaves out the hyperfine field of that order, which would split it.", "The remaining notes are on the crystal's structure and ground state.", "Without a U, the gap in r²SCAN+rVV10 of a compound with moments on an open d shell can be several times too narrow.", "r²SCAN+rVV10 can choose the wrong magnetic order, or give one to a crystal that really has none."], "caution": "Some of these results are doubtful; see the notes after them.", "values": {"sites": {"Pt": {"Vzz_1e21_V_per_m2": null}, "Sc1": {"Vzz_1e21_V_per_m2": -4.18, "asymmetry": 0.0, "isotope": "45Sc", "quadrupole_coupling_size_MHz": 22.3, "highest_NQR_line_MHz": 4.77}, "Sc2": {"Vzz_1e21_V_per_m2": -4.32, "asymmetry": 0.38, "isotope": "45Sc", "quadrupole_coupling_size_MHz": 23.0, "highest_NQR_line_MHz": 4.85}, "Br1": {"Vzz_1e21_V_per_m2": -14.0, "asymmetry": 0.83, "Vzz_axis": "at 90° to its shortest bond (to Sc)", "isotope": "79Br", "quadrupole_coupling_size_MHz": 105, "highest_NQR_line_MHz": 58.0}, "Br2": {"Vzz_1e21_V_per_m2": -1.92, "asymmetry": 0.89, "Vzz_axis": "at 75° to its shortest bond (to Sc)", "isotope": "79Br", "quadrupole_coupling_size_MHz": 14.3, "highest_NQR_line_MHz": 8.05}}}, "structure": {"cell": {"a": 13.921, "c": 9.49}, "sites": [["Pt", "3a", 0, 0, 0], ["Sc", "3b", 0, 0, 0.5], ["Sc", "18f", 0.0468, 0.1669, 0.8459], ["Br", "18f", 0.0216, 0.5862, 0.6604], ["Br", "18f", 0.0515, 0.1809, 0.3377]], "relaxed_in": "r²SCAN+rVV10", "starting_structure": "a guess, made by putting other elements into another crystal's structure, and relaxing or resizing it with learned potentials"}, "ground_state": {"method": "r²SCAN+rVV10", "program": "dft", "energy_above_hull_meV_per_atom": 0, "magnetic_order": "ferromagnetic", "kind_of_order_is_decided_in_this_method": false}, "notes_on_the_results": {"notes": ["In 10²¹ V/m², Vzz comes out as −1.74 (asymmetry 0.00) at Pt. That isn't given as a value, since it's what is left of large parts that cancel, on which our codes have disagreed.", "By Löwdin's projections, Br1's p orbital along the axis of Vzz holds 1.90 electrons, and the two across it 1.79 each on average; Br2's p orbital along the axis of Vzz holds 1.81 electrons, and the two across it 1.80 each on average. These counts move charge from anions to cations, so they compare only between sites with like neighbours, and to about 0.03 electron. In our tests an imbalance of under 0.2 electron followed the gradient poorly.", "Where the asymmetry is near 1, Vzz's sign and axis say little.", "The remaining notes are on the crystal's structure and ground state.", "The magnetic order is undecided, since the lowest states are too close to rank with confidence. The spins lie 8.6 Å or more apart and hardly couple, so they would be paramagnetic at all but the lowest temperatures."]}, "run_times": {"this_property": ["r²SCAN+rVV10 single point with electric field gradients (20 atoms, 128 k-points, spin-polarised): 78 s on 16 vCPUs (Intel Xeon).", "r²SCAN+rVV10 single point (20 atoms, 128 k-points, spin-polarised): 1.9 min on 16 vCPUs (Intel Xeon).", "Together these used 51 vCPU-minutes."]}}